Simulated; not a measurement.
{"formula": "SrAg2SnSe2S2", "space_group": "C2", "property": "large polarons", "method": {"name": "r²SCAN+rVV10, by Fröhlich's model and Feynman's solution of it, from the band masses, the Born charges and the vibrations at Γ, with the response to a field in r²SCAN", "program": "dft", "known_error": "In our tests on six simple semiconductors and halides, the electrons' coupling lay within 20% of the value that follows from measurements in five (listed by Devreese, arXiv:cond-mat/0004497) and was half of it in CuCl (whose measured phonon we took from memory), and holes, edges of d or f bands and compounds of Pb, Bi or Po weren't tested."}, "notes": ["Spin–orbit coupling is left out. Where an edge is made of the levels of Sn or Se, other than s levels, it can change that carrier's mass severalfold, and the other values change with the mass.", "Masses are in electron masses, at the polar phonons' energy from each band edge, and α is the Fröhlich coupling. The model leaves out short-range forces, which can trap a carrier whatever its α.", "Here k is in the reciprocal vectors of the cell that is given.", "The remaining notes are on the crystal's structure and ground state.", "r²SCAN+rVV10 puts Cu's and Ag's filled d levels too high, so such a compound's gap is typically 0.6 to 1.1 eV too narrow, and can close."], "caution": "Some of these results are doubtful; see the notes after them.", "values": {"electron_frohlich_coupling": 1.09, "electron_polaron_binding_meV": 21, "electron_polaron_mass_m_e": 0.33, "hole_frohlich_coupling": 1.31, "hole_polaron_binding_meV": 26, "hole_polaron_mass_m_e": 0.49, "mean_longitudinal_polar_phonon_meV": 19}, "structure": {"cell": {"a": 10.641, "b": 7.027, "c": 7.218, "beta": 132.26}, "sites": [["Ag", "4c", 0.1878, 0, 0.6705], ["Sr", "2a", 0, -0.0101, 0], ["Sn", "2b", 0, 0.5036, 0.5], ["Se", "4c", 0.1782, 0.2902, 0.8809], ["S", "4c", 0.1791, 0.6978, 0.485]], "relaxed_in": "r²SCAN+rVV10", "starting_structure": "a calculated one from the Open Quantum Materials Database"}, "ground_state": {"method": "r²SCAN+rVV10", "program": "dft", "energy_above_hull_meV_per_atom": 25, "magnetic_order": "none"}, "notes_on_the_results": {"notes": ["ε∞ is 6.98 and ε₀ is 14.6, and 1/ε∞ − 1/ε₀, as a mean over directions, is 0.0744. The longitudinal polar modes that screen most lie between 9 and 43 meV. One mean stands for them only roughly.", "Electrons, at Γ: the conductivity mass is 0.27, and α uses ⟨√m⟩² = 0.28. Summed over the polar modes, α is 1.09, and with a mean phonon of 19 meV the length √(ħ/2mω) is 26.9 Å. The polaron is bound by 21.1 meV, and its mass is 0.33.", "Holes, at the zone-boundary point k = (1, 0, 0): the conductivity mass is 0.38, and α uses ⟨√m⟩² = 0.40. Summed over the polar modes, α is 1.31, and with a mean phonon of 19 meV the length √(ħ/2mω) is 22.2 Å. The polaron is bound by 25.6 meV, and its mass is 0.49. By direction and band, the masses run from about 0.28 to 0.89 or more, so one mass stands for them only roughly.", "With so narrow a calculated gap, ε∞ and a light band's mass can be far off, and the polarons' values with them."]}, "run_times": {"this_property": ["r²SCAN+rVV10 finite-difference Γ-point phonons with their ground state (8 atoms, 108 k-points): 96 s on 16 vCPUs (AMD EPYC).", "r²SCAN DFPT permittivity and Born charges with their ground state (8 atoms, 108 k-points, further k-points of its own for the field's response): 50 s on 16 vCPUs (AMD EPYC).", "r²SCAN+rVV10 single point with band energies, 2 runs (8 atoms, 108 k-points, bands at 105 k-points): 9 to 15 s each on 16 vCPUs (AMD EPYC).", "Together these used 45 vCPU-minutes."]}}